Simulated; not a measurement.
{"formula": "Ba2P2S6", "space_group": "P2_1/c", "property": "spin–orbit splittings at the band edges", "method": {"name": "r²SCAN with spin–orbit coupling", "program": "dft", "known_error": "In our tests on 11 semiconductors with no atom heavier than tellurium, r²SCAN's split-off energies were typically 5% under the measured ones (in Carrier and Wei, arXiv:cond-mat/0403409), while its gaps are usually too narrow, and its spin splittings have had only one test against measurement (Sakano et al., arXiv:1205.3005)."}, "notes": ["The bands, and so the gap, were made self-consistent with spin–orbit coupling, with no atom moved.", "The crystal has an inversion, which with time reversal keeps every level twofold, so no band's spins are split.", "Coordinates of k are in the reciprocal axes of the conventional cell.", "The remaining notes are on the crystal's structure and ground state.", "The gap in r²SCAN+rVV10 is typically 20 to 30% too narrow, by our tests."], "structure": {"cell": {"a": 6.737, "b": 7.566, "c": 11.957, "beta": 123.18}, "sites": [["Ba", "4e", 0.2101, 0.0933, 0.2497], ["P", "4e", 0.1067, 0.6155, 0.0609], ["S", "4e", 0.1371, 0.2054, 0.9624], ["S", "4e", 0.283, 0.7024, 0.9784], ["S", "4e", 0.3136, 0.5268, 0.2507]], "relaxed_in": "r²SCAN+rVV10", "starting_structure": "a measured one from the Crystallography Open Database"}, "values": {"r²SCAN_gap_without_the_coupling_eV": 3.59, "r²SCAN_gap_with_the_coupling_eV": 3.59, "valence_top_at": "zone-boundary point k = (0.5, 0, 0)", "conduction_bottom_at": "zone-boundary point k = (0.5, 0, 0)", "valence_spin_splitting_meV": 0, "valence_spin_splitting_coefficient_α_eV_Å": 0, "conduction_spin_splitting_meV": 0, "conduction_spin_splitting_coefficient_α_eV_Å": 0}, "measured": ["Measured: band gap 4.3 eV (powder, 295 K, UV-vis diffuse reflectance)."], "ground_state": {"method": "r²SCAN+rVV10", "program": "dft", "energy_above_hull_meV_per_atom": 0, "magnetic_order": "none"}, "notes_on_the_results": {"notes": ["Without the coupling, neither edge is a threefold level that lies clear of the other bands, so no split-off energy is given."]}, "run_times": {"this_property": ["r²SCAN single point (20 atoms, 24 k-points): 8 s on 4 vCPUs (AMD EPYC).", "r²SCAN single point (20 atoms, 72 k-points): 7 s on 16 vCPUs (AMD EPYC).", "r²SCAN single point with band energies, 2 runs (20 atoms, 24 k-points): 10 s (bands at 52 k-points) and 15 s (bands at 31 k-points) on 16 vCPUs (AMD EPYC).", "r²SCAN+SOC single point with band energies (20 atoms, 24 k-points, with a search for the band edges): 26 min on 16 vCPUs (AMD EPYC).", "Together these used 7.0 vCPU-hours."]}}